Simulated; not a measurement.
{"formula": "CrP2", "space_group": "C2/m", "property": "vacancy", "of": {"defect": "Cr vacancy", "charge": 0}, "method": {"name": "r²SCAN supercell, relaxed in a fixed cell", "program": "dft", "known_error": "In 25 pure metals the vacancy's energy was 0.3 eV from the measured one on average and up to 1.1 eV off; no alloy or metallic compound was checked, and of magnetic compounds only two oxides, whose O vacancies were 0.3 and 0.9 eV too high."}, "notes": ["It is in a supercell of 60 atoms that repeats every 9.7 Å.", "In the compound the chemical potential of Cr is at most its element's, and wherever it is lower, the vacancy costs less by as much.", "The remaining notes are on the crystal's structure and ground state.", "The measured crystal that matches it was made under high pressure, and may be only metastable at normal pressure.", "A real form can lie above another if it is made at high pressure or temperature. DFT can also misrank two forms, as r²SCAN puts rutile above anatase, and hcp Co above bcc.", "r²SCAN puts the magnetic metals Cr, Fe and Co too low in energy beside many of their compounds, so one that has been made can seem unstable, most of all where that element is among its competing phases."], "caution": "The crystal's structure or ground state is in some doubt; see the notes after the results.", "values": {"formation_energy_with_its_atom_put_in_its_element_eV": 3.29, "the_same_with_no_atom_moved_eV": 3.63, "element_as": "antiferromagnetic bcc Cr (space group Im-3m)", "change_of_net_moment_muB": 0.0}, "structure": {"cell": {"a": 8.132, "b": 3.008, "c": 7.054, "beta": 119.44}, "sites": [["Cr", "4i", 0.1578, 0, 0.2047], ["P", "4i", 0.1447, 0, 0.5289], ["P", "4i", 0.3985, 0, 0.0963]], "relaxed_in": "r²SCAN", "starting_structure": "a measured one from the Crystallography Open Database"}, "ground_state": {"method": "r²SCAN", "program": "dft", "energy_above_hull_meV_per_atom": 79, "magnetic_order": "none"}, "notes_on_the_results": {"notes": ["Relaxing moves the nearest atoms: 8 P by between 0.15 Å inwards and 0.06 Å outwards; 1 Cr by 0.07 Å inwards.", "A learned potential (PET-OMat) gave DFT its first guess, and found no other low minimum by pushing the atoms around this vacancy.", "The remaining notes are on the crystal's structure and ground state.", "Another structure of this formula, one built by analogy with a form of CrSb₂, in space group Pnnm, lies 68 meV per atom below the crystal."]}, "run_times": {"this_property": ["The learned potential PET-OMat, relaxations of a supercell with a vacancy (59 atoms, 1 defect position): 17 s on 16 vCPUs (AMD EPYC).", "r²SCAN relaxation in a fixed cell, 2 runs (3×3×3 k-mesh): 41 s (60 atoms, 5 steps) and 1.9 min (59 atoms, 9 steps) on 16 vCPUs (Intel Xeon).", "r²SCAN single point, 5 runs: from 21 s (6 atoms, 2,160 k-points) to 2.6 min (59 atoms, 216 k-points) on 16 vCPUs (Intel Xeon), summing to 8.1 min.", "r²SCAN single point (6 atoms, 270 k-points): 11 s on 4 vCPUs (Intel Xeon).", "Together these used 2.9 vCPU-hours.", "Its runs, timed or not, include those on the perfect crystal, but not any shared ones behind its element's energy."]}}